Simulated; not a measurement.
{"formula": "PbS", "space_group": "I4/mmm", "property": "refractive index and optical absorption", "method": {"name": "r²SCAN with spin–orbit coupling, by independent particles, with the shift that would give HSE06's gap without the coupling, and without excitons, local fields or phonons", "program": "dft", "known_error": "In our tests it missed 15 measured gaps of compounds of Tl, Pb or Bi by 0.4 eV on average, mostly too low, and eight refractive indices were 4% too high."}, "notes": ["Each transition is smeared by 0.1 eV, which limits how well an onset is placed.", "Local fields would lower the index and the absorption most for light polarised perpendicular to its layers. In our tests on four layered semiconductors, that index less the one within the layers was 0.2 to 0.6 too high, so a large birefringence may be half the real one, and a small one many times too small or of the wrong sign.", "The onsets share the error of HSE06's gap. In our tests on 150 semiconductors to which it gave 1 to 4 eV, HSE06 missed the measured gap by 0.3 eV on average, and was up to about 1 eV too narrow in ionic ones.", "The remaining notes are on the crystal's structure and ground state.", "With spin–orbit coupling a gap in r²SCAN+rVV10 is usually too narrow, so it needn't be nearer the real one than the gap without."], "caution": "Some of these results are doubtful; see the notes after them.", "values": {"refractive_index_at_long_wavelengths": 3.37, "electronic_permittivity": 11.4, "refractive_index_at_589_nm": 4.1, "refractive_index_at_589_nm_by_polarisation": {"across c": 4.43, "along c": 3.37}, "birefringence_at_long_wavelengths": 0.635, "birefringence_at_589_nm": 1.06, "abbe_number": null, "onset_of_direct_absorption_at_1_per_μm_eV": 1.63, "onset_above_band_gap_eV": 0.6, "onset_of_direct_absorption_at_10_per_μm_eV": 1.76, "direct_absorption_at_589_nm_per_μm": 14, "efficiency_of_an_ideal_solar_cell_0.5_μm_thick_by_direct_absorption_percent": 16.4}, "measured": ["Measured on PbS (Fm-3m): electronic permittivity 17.2.", "Measured on PbS (NaCl type, Fm-3m): electronic permittivity 18.4 (77 K).", "Measured on PbS (Fm-3m): refractive index 4.19 (at 6000 nm).", "Measured on PbS (Fm-3m): refractive index 4.3 (at 632 nm, 298 K).", "Measured on PbS (Fm-3m): refractive index 3.91.", "Measured on PbS (Fm-3m): refractive index 4.01 (at 10000 nm).", "Measured on PbS (Fm-3m): refractive index 4.29 (at 619.9 nm).", "Measured on PbS (galena, Fm-3m): refractive index 4.3 (at 589 nm).", "Measured on PbS (Fm-3m): refractive index 3.9 (at 589 nm)."], "structure": {"cell": {"a": 4.184, "c": 13.014}, "sites": [["Pb", "4e", 0, 0, 0.1404], ["S", "4e", 0, 0, 0.3455]], "relaxed_in": "r²SCAN+rVV10", "starting_structure": "a calculated one from the Alexandria database"}, "ground_state": {"method": "r²SCAN+rVV10", "program": "dft", "energy_above_hull_meV_per_atom": 78, "magnetic_order": "none"}, "notes_on_the_results": {"notes": ["Every transition is moved up by 0.27 eV, which without the coupling would make the least direct gap 2.03 eV, as in HSE06. The coupling narrows r²SCAN's least direct gap by 0.40 eV, to 1.36 eV, which the shift makes 1.63 eV. It narrows r²SCAN's band gap by 0.13 eV, and the same change turns the 1.16 eV in HSE06 into 1.03 eV.", "The polarisations' onsets lie close together: their spread, from where one reaches 1 per μm to where all do, is 0.08 eV.", "Up to 9 eV, the mean ε₂, smoothed by 0.1 eV, has peaks of 17 at 3.1 eV and 19 at 4.0 eV.", "Light of 589 nm lies above the direct gap, so the index there is the real part of a complex one, which we haven't tested and which can change fast with the wavelength. The mean index rises by 0.2363 from 656 to 486 nm, for an Abbe number of 13.2, which doesn't count, since the crystal absorbs at or near those wavelengths.", "Sunlight (AM1.5G) offers 46.5 mA/cm² above the band gap of 1.03 eV, of which a film 500 nm thick on a mirror, with no reflection at its front, absorbs 24.6 by direct transitions. With only the radiative loss of a perfect absorber with that gap, a film's efficiency would be 16.4%. With so indirect a gap a real film also absorbs with a phonon's help, as silicon does, and could be far more efficient.", "Without the coupling, by the same functional and shift, absorption would reach 1 per μm at 2.03 eV, which is 0.87 eV above its band gap of 1.16 eV; at 589 nm the absorption would be 3.5 per μm and the index 3.99; a film's efficiency would be 10.6%.", "The remaining notes are on the crystal's structure and ground state.", "The crystal lies 78 meV per atom above another structure of this formula, a measured one (COD 9013402) in space group Fm-3m.", "Spin–orbit coupling narrows the gap in r²SCAN+rVV10 little, if at all. In our tests on such compounds of Pb, Bi or Po, that gap was typically 20 to 30% narrower than HSE06's, which may itself be too wide."]}, "run_times": {"this_property": ["r²SCAN single point, 2 runs (4 atoms): 4 s (72 k-points) and 5 s (400 k-points) on 4 vCPUs (AMD EPYC).", "r²SCAN single point with band energies, 5 runs (4 atoms, 243 k-points): from 5 s (bands at 10 k-points) to 8 s (bands at 112 k-points) on 4 vCPUs (AMD EPYC), summing to 30 s.", "HSE06 single point with band energies (4 atoms, 147 k-points, bands at 10 k-points): 14 s on 16 vCPUs (AMD EPYC).", "r²SCAN+SOC single point with band energies (4 atoms, 147 k-points, with a search for the band edges over many further k-points): 6 s on 16 vCPUs (AMD EPYC).", "r²SCAN+SOC single point with independent-particle optics (4 atoms, 243 k-points, 30,375-point k-mesh for the optics, 82 bands): 4.4 min on 16 vCPUs (AMD EPYC).", "r²SCAN single point with independent-particle optics (4 atoms, 243 k-points, 30,375-point k-mesh for the optics, 41 bands): 35 s on 16 vCPUs (AMD EPYC).", "r²SCAN single point with independent-particle optics (4 atoms, 288 k-points, 144-point k-mesh for the optics, 41 bands, k·p interpolation between the k-points): 17 s on 4 vCPUs (AMD EPYC).", "Together these used 89 vCPU-minutes."]}}